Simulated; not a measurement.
{"formula": "BiCo2GaS6", "space_group": "P2_1/m", "property": "relaxed structure and formation energy", "method": {"name": "r²SCAN", "program": "dft", "known_error": "On compounds other than oxides and halides in our tests, it missed measured formation enthalpies by 0.06 eV per atom and volumes by 1.6% on average. Its competing phases and elements may have used any of our builds. Put on one zero, their energies agreed within 0.13 meV per atom in nine of ten, but about one magnetic run in fifty ended in another state."}, "notes": ["A learned potential took the relaxation's first steps, and DFT finished it. No distortion of lower symmetry was looked for, except any that an order of spins or orbitals brings, so the crystal may be unstable against one.", "The values with spin–orbit coupling rest on a further run, with no atom moved. All the others leave it out. In our tests on four compounds of Pb, formation energies lay 0.12 eV per atom below measured enthalpies on average without the coupling, and 0.03 below with it.", "The hull is built from a list of measured and predicted phases of these elements, in the same method. Most of those were relaxed by a learned potential and then loosely by DFT, which in a few left the potential's cell as it was.", "In our tests the cohesive energies of 22 transition metals missed by 0.4 eV per atom on average, and a compound carries its elements' errors in proportion.", "Without spin–orbit coupling, which lowers free atoms of Tl, Pb, Bi and Po, the cohesive energy is too high.", "A label such as Co1 counts that element's sites, in the structure's order.", "Our list of phases has no other structure of this formula, so none was compared.", "Without spin–orbit coupling, the gap in r²SCAN of a compound of Pb, Bi or Po can be far wider than the real one, as it is in PbTe and Bi₂Te₃."], "caution": "Some of these results are doubtful; see the notes after them.", "values": {"formation_energy_eV_per_atom": -0.505, "energy_above_hull_meV_per_atom": 63, "cohesive_energy_eV_per_atom": 3.74, "band_gap_eV": 0.49, "gap_is_direct": false, "least_direct_gap_eV": 1.03, "density_g_per_cm3": 5.24, "volume_Å3_per_atom": 18.66, "magnetic_order": "none", "formation_energy_with_spin_orbit_eV_per_atom": -0.479, "band_gap_with_spin_orbit_eV": 0.45, "least_direct_gap_with_spin_orbit_eV": 0.94, "dimensions_of_bonding": 3, "is_polar": false, "nearest_neighbours_Å": {"Co–S": 2.22, "Ga–S": 2.25, "Bi–S": 2.61}, "neighbours": {"Bi": "8 S (3 at 2.61 to 2.66 and 5 at 3.16 to 3.34 Å)", "Co1 and Co2": "6 S at 2.22 to 2.35 Å [CoS₆ octahedron, angles 79 to 101°]", "Ga": "4 S (1 at 2.25, 2 at 2.28 and 1 at 2.32 Å) [GaS₄, with angles of 92, 102, 120 and 122°]", "S1": "1 Co at 2.30 Å and 2 Bi at 2.61 Å", "S2": "2 Ga at 2.28 Å, 1 Co at 2.35 Å and 1 Bi at 3.34 Å", "S3": "3 Co (1 at 2.29 and 2 at 2.31 Å) and 1 Ga at 2.32 Å", "S4": "3 Co (1 at 2.22 and 2 at 2.31 Å) and 2 Bi at 3.22 Å", "S5": "1 Ga at 2.25 Å and 2 Co at 2.30 Å", "S6": "2 Co at 2.33 Å (99° apart) and 3 Bi (1 at 2.66 and 2 at 3.16 Å)"}, "shortest_distances_of_other_pairs_Å": {"Co–Ga": 3.26, "Co–Co": 3.39, "Bi–Bi": 3.55, "Ga–Ga": 3.55, "Bi–Co": 3.69}, "lowest_mixture_of_other_formulas": [{"formula": "Co3S4", "space_group": "Fd-3m", "share_of_atoms": 0.35, "formation_energy_eV_per_atom": -0.541, "structure_is_from": "the Materials Project"}, {"formula": "Bi2S3", "space_group": "Pnma", "share_of_atoms": 0.25, "formation_energy_eV_per_atom": -0.427, "structure_is_from": "the Materials Project"}, {"formula": "Ga2S3", "space_group": "Cc", "share_of_atoms": 0.25, "formation_energy_eV_per_atom": -0.813, "structure_is_from": "the Materials Project"}, {"formula": "CoS2", "space_group": "Pa-3", "share_of_atoms": 0.15, "formation_energy_eV_per_atom": -0.46, "structure_is_from": "the Materials Project"}], "energy_above_that_mixture_meV_per_atom": 63}, "structure": {"cell": {"a": 10.392, "b": 3.55, "c": 11.156, "beta": 114.93}, "sites": [["Bi", "2e", 0.0916, 0.25, 0.3599], ["Co", "2e", 0.2511, 0.25, 0.7562], ["Co", "2e", 0.4619, 0.25, 0.3598], ["Ga", "2e", 0.6548, 0.25, 0.9099], ["S", "2e", 0.0622, 0.25, 0.8123], ["S", "2e", 0.2562, 0.25, 0.1592], ["S", "2e", 0.4493, 0.25, 0.7147], ["S", "2e", 0.6269, 0.25, 0.5665], ["S", "2e", 0.6421, 0.25, 0.1064], ["S", "2e", 0.8495, 0.25, 0.3881]], "relaxed_in": "r²SCAN", "before_relaxation": {"source": "a calculated one from the Open Quantum Materials Database", "space_group": "P2_1/m", "cell": {"a": 10.345, "b": 3.565, "c": 11.185, "beta": 115.44}, "sites": [["Bi", "2e", 0.0977, 0.25, 0.3642], ["Co", "2e", 0.2526, 0.25, 0.7531], ["Co", "2e", 0.4606, 0.25, 0.3584], ["Ga", "2e", 0.6613, 0.25, 0.9154], ["S", "2e", 0.0645, 0.25, 0.8096], ["S", "2e", 0.2516, 0.25, 0.1587], ["S", "2e", 0.4521, 0.25, 0.7156], ["S", "2e", 0.6259, 0.25, 0.5665], ["S", "2e", 0.6402, 0.25, 0.1099], ["S", "2e", 0.8497, 0.25, 0.3891]]}}, "notes_on_the_results": {"notes": ["With a gap as narrow as this crystal's, r²SCAN can put the wrong valley lowest, as it does in Ge.", "Through its 8 S, Bi shares faces with 2 Bi and 1 Co, edges with 2 Bi and 3 Co, and corners with 6 Co and 2 Ga. Through its 6 S, Co1 shares edges with 3 Bi and 2 Co, and corners with 2 Bi, 2 Co (Co–S–Co 127°) and 3 Ga. Through its 6 S, Co2 shares a face with 1 Bi, edges with 4 Co and 2 Ga, and corners with 4 Bi and 2 Co (Co–S–Co 127°). Through its 4 S, Ga shares edges with 2 Co, and corners with 2 Bi, 3 Co and 2 Ga (Ga–S–Ga 102°).", "The strongest bonds, judged by their lengths, form layers, but the longer bonds between those, of which the shortest is Bi–S at 3.16 Å, add up to enough for the network to count as three-dimensional. They wouldn't if all were about 0.1 Å longer, so calling it three-dimensional says little about how firmly the layers hold.", "The formation energy is relative to rhombohedral Bi, ferromagnetic fcc Co (lower in r²SCAN than its usual form), α-Ga and orthorhombic S₈.", "No lower state came from starting with parallel or opposed spins.", "The band gap is indirect, from the zone-boundary point k = (0.5, 0, 0) to a point near k = (0, 0.32, 0). The least direct gap lies at a point near k = (0.32, 0, −0.46). Here k is in the reciprocal axes of the conventional cell."]}, "run_times": {"relaxation_and_ground_state": ["The learned potential PET-OMat, first guess at the structure, which DFT may not use (20 atoms): 11 s on 4 vCPUs (AMD EPYC).", "r²SCAN single point, 3 runs (20 atoms): from 13 s (40 k-points) to 37 s (32 k-points, spin-polarised) on 4 vCPUs (AMD EPYC), summing to 64 s.", "r²SCAN single point, 8 runs: from 11 s (20 atoms, 40 k-points, spin-polarised, light settings) to 40 s (20 atoms, 84 k-points, spin-polarised, light settings) on 16 vCPUs (AMD EPYC), summing to 3.3 min.", "r²SCAN relaxation, 4 runs: from 15 s (20 atoms, 120 k-points, 2 steps) to 2.5 min (40 atoms, 48 k-points, spin-polarised, 9 steps) on 16 vCPUs (AMD EPYC), summing to 4.8 min.", "r²SCAN single point with band energies, 3 runs (20 atoms, 70 k-points): from 11 s (bands at 20 k-points) to 25 s (bands at 126 k-points) on 16 vCPUs (AMD EPYC), summing to 50 s.", "r²SCAN+SOC single point with band energies (20 atoms, 40 k-points, bands at 16 k-points): 23 s on 16 vCPUs (AMD EPYC).", "Together these used 2.6 vCPU-hours."]}}